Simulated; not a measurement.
{"formula": "NaBr", "space_group": "Fm-3m", "property": "a first look at the mean thermal expansion and, from orthorhombic up, each axis's", "method": {"name": "quasi-harmonic phonons in a learned potential, starting from the crystal as relaxed in r²SCAN+rVV10", "program": "the learned potential PET-MAD", "settings": {"potential": "PET-MAD"}, "run_in": "PET-MAD", "by_quantity": ["bulk modulus: PET-MAD, Reuss's bound at 300 K, on a structure that the potential relaxed and DFT didn't", "Grüneisen parameter, linear thermal expansion: PET-MAD, quasi-harmonic to first order, on a structure that the potential relaxed and DFT didn't, at 300 K", "heat capacity: PET-MAD, quasi-harmonic to first order, at constant pressure, on a structure that the potential relaxed and DFT didn't, at 300 K"], "in_general": "The potential, not DFT, relaxes the crystal, whose phonons are calculated with it pulled and pushed. Grüneisen's relation gives the expansion, at the volume of 0 K. A potential's phonons can change erratically with strain. Which axis expands most is often wrong. The potential gives the forces and stresses. Our own scripts relax the crystal and take its compliance and force constants by finite differences, phonopy interpolates those, and the scripts sum over the modes.", "caveats": ["This first-order formula was chosen here over the full quasi-harmonic one because it matched measured expansions better, and this crystal may have been among those compared."]}, "structure": {"cell": {"a": 5.897}, "sites": [["Na", "4a", 0, 0, 0], ["Br", "4b", 0.5, 0.5, 0.5]], "relaxed_in": "r²SCAN+rVV10", "starting_structure": "a measured one from the Crystallography Open Database"}, "values": {"mean_linear_thermal_expansion_at_300_K_by_a_learned_potential_in_10⁻⁶/K": 30.7, "mean_linear_thermal_expansion_from_300_to_1000_K_by_a_learned_potential_in_10⁻⁶/K": null, "mean_Grüneisen_parameter_at_300_K_by_a_learned_potential": 1.33, "thermal_pressure_coefficient_at_300_K_by_a_learned_potential_in_MPa/K": 2.01, "Reuss_bulk_modulus_at_300_K_by_a_learned_potential_in_GPa": "20.5 (and 22.4 at 0 K without vibrations)", "heat_capacity_at_constant_pressure_at_300_K_by_a_learned_potential_in_J/(K·mol_of_atoms)": 25.2, "thermal_expansion_along_a_at_300_K_by_a_learned_potential_in_10⁻⁶/K": 30.7, "thermal_expansion_along_b_at_300_K_by_a_learned_potential_in_10⁻⁶/K": 30.7, "thermal_expansion_along_c_at_300_K_by_a_learned_potential_in_10⁻⁶/K": 30.7}, "notes_on_the_results": {"notes": ["Thermal expansion, quasi-harmonic to first order, in the learned potential PET-MAD, which learned r²SCAN. The potential itself relaxed the crystal, to 26.32 Å³ per atom, and every value here is for that structure, which DFT didn't relax. The phonons are on a dense mesh, with the crystal pulled and pushed a little. It leaves out electrons, spins, defects, melting and other changes of phase, and any anharmonicity beyond the modes' shift with strain.", "At 300 K the mean linear coefficient is 30.7 × 10⁻⁶/K. The mean coefficient is 23.3 at 100 K, 29.3 at 200 K, 31.2 at 400 K and 31.4 at 500 K. By 700 K its mean length has changed by over 1.7%, beyond which this first-order theory isn't trusted. At face value, and if the crystal stays solid, it gives an average of 31.5 from 300 to 1000 K, which isn't counted as a result. The modes and the stiffness are kept as at 0 K, so a real crystal's coefficient usually rises further when hot.", "At 300 K the coefficient is the mean Grüneisen parameter, 1.33, times the heat capacity, 1.52 J/(K cm³), over three times the bulk modulus, 21.8 GPa by Reuss's bound, all at the volume that zero-point motion gives at 0 K. The first two multiply to the thermal pressure coefficient, by which the pressure rises at fixed volume: 2.01 MPa/K.", "The lower half of the modes, at 73 cm⁻¹ on average and with 90% of their kinetic energy on Br, have a Grüneisen parameter of 0.44, and add 5.2 × 10⁻⁶/K to the mean coefficient. For the upper half (152 cm⁻¹, 90% on Na) those are 2.24 and 25.5.", "Zero-point motion changes the static crystal's volume by +0.93%, and warming to 300 K by a further +2.06%. That takes the bulk modulus from the static crystal's 22.4 GPa to 20.5. The heat capacity at 300 K is 24.3 J/(K·mol of atoms) at constant volume, and 25.2 at constant pressure."]}, "run_times": {"this_calculation": ["The learned potential PET-MAD, relaxation (2 atoms): 10 s on 4 vCPUs (AMD EPYC).", "The learned potential PET-MAD, relaxation, and quasi-harmonic phonons in supercells (2-atom unit cell): 26 s on 4 vCPUs (AMD EPYC).", "Together these used 2.4 vCPU-minutes."]}}